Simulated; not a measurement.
{"material": "amorphous Cu₇₁Zr₂₉", "nominal_atomic_percent": {"Cu": 71.0, "Zr": 29.0}, "how_its_cells_were_made": "The learned potential PET-MAD-S 1.6 cooled 6 melts of about 100 atoms (starting temperature 1700 to 2000 K) at 13 to 16 K/ps, with its pressure corrected to DFT's, to 45% of their starting temperature, and then to 300 K in a few ps. VASP, in r²SCAN at one k-point, without spin, then relaxed each glass's atoms and volume at 0 K. So fast a quench leaves more disorder than a real glass has, and the composition may really crystallise or unmix.", "cell": "Number 2 of 6. One cell's values scatter about the glass's.", "atoms_in_the_cell": {"Cu": 72, "Zr": 29}, "structure": {"method": "A learned potential's quench, relaxed in r²SCAN by VASP.", "cubic_cell_side_angstrom": 11.454, "positions_angstrom": {"Cu": [[8.55, 10.69, 10.73], [11.43, 6.06, 7.38], [9.73, 2.98, 5.25], [7.28, 2.9, 9.14], [10.32, 1.04, 1.64], [5.95, 8.25, 4.2], [0.94, 6.56, 5.17], [1.04, 7.77, 2.8], [3.25, 3.88, 2.3], [4.97, 1.95, 10.2], [8.95, 4.46, 10.63], [3.32, 0.85, 3.52], [7.17, 4.18, 7.05], [6.33, 3.53, 11.45], [5.21, 2.42, 7.53], [8.95, 7.43, 7.69], [4.83, 4.55, 6.34], [10.49, 8.95, 10.95], [2.78, 6.26, 1.81], [4.7, 9.07, 6.16], [2.0, 10.33, 2.98], [5.18, 5.69, 4.17], [5.85, 0.51, 2.92], [1.96, 2.71, 4.22], [4.44, 10.16, 3.86], [7.22, 4.27, 4.62], [4.05, 7.38, 7.92], [2.33, 1.14, 10.42], [4.33, 10.84, 10.65], [4.48, 5.26, 0.35], [8.19, 11.19, 1.88], [9.99, 10.02, 5.06], [1.95, 8.31, 6.81], [5.42, 0.06, 6.61], [2.97, 4.88, 4.6], [6.43, 9.43, 10.48], [3.94, 11.23, 1.5], [5.84, 4.36, 2.27], [10.83, 8.14, 6.32], [7.91, 5.63, 8.81], [4.71, 9.72, 8.49], [8.53, 9.08, 3.18], [8.37, 8.2, 5.45], [3.69, 0.7, 8.39], [6.31, 7.57, 8.96], [2.86, 5.46, 9.9], [6.85, 9.36, 7.33], [8.12, 4.5, 1.38], [9.51, 4.58, 3.32], [9.25, 1.16, 8.92], [0.88, 9.21, 4.77], [9.34, 0.61, 4.07], [10.97, 2.68, 10.32], [11.0, 2.59, 3.33], [2.88, 2.66, 6.47], [4.83, 2.15, 1.52], [0.51, 3.83, 6.04], [3.05, 3.1, 8.92], [10.08, 0.87, 6.55], [11.26, 8.68, 8.66], [8.48, 8.74, 0.8], [5.1, 6.96, 2.04], [3.34, 8.76, 1.75], [1.95, 10.47, 0.41], [6.26, 0.43, 0.4], [8.5, 8.24, 9.86], [3.33, 3.22, 11.37], [0.84, 4.2, 8.78], [10.34, 7.46, 3.87], [0.37, 10.44, 6.95], [10.37, 3.54, 1.18], [1.7, 7.23, 9.01]], "Zr": [[2.08, 10.02, 9.16], [7.84, 2.36, 2.91], [5.27, 4.77, 9.11], [7.63, 6.59, 3.14], [0.48, 0.56, 4.65], [4.17, 7.82, 10.66], [10.58, 6.33, 9.77], [6.06, 9.4, 1.65], [7.12, 10.58, 4.82], [8.5, 1.88, 11.33], [6.39, 6.69, 6.45], [7.59, 1.77, 6.18], [7.01, 6.44, 11.4], [1.24, 7.81, 0.2], [6.57, 0.26, 8.98], [1.53, 1.69, 1.58], [9.78, 3.59, 8.03], [0.9, 1.44, 7.96], [10.08, 6.5, 1.26], [9.25, 10.15, 7.81], [9.45, 5.62, 5.69], [0.74, 4.95, 3.14], [2.52, 5.4, 7.09], [4.89, 2.71, 4.46], [11.18, 0.01, 10.6], [3.29, 7.67, 4.34], [1.07, 4.55, 0.08], [10.86, 9.97, 2.13], [2.9, 11.04, 6.01]]}}, "density": {"method": "The volume that VASP's r²SCAN gave after the learned potential's quench.", "known_error": "Against 31 measured amorphous metals it was 3% high on average, and its root-mean-square error in a change was 9%.", "g_per_cm3": 7.98}, "resistivity": {"method": "Calculated by the Kubo–Greenwood formula, in r²SCAN without spin, by our plane-wave PAW DFT code, at 500 eV on a shifted 3×3×3 mesh. The formula's delta function is broadened to a half-width of 0.1 eV at 1/e of its height. The conductivity is averaged over the axes. The structure is VASP's relaxed one, with no thermal motion, so the temperature enters only by the Fermi function. Spin–orbit coupling, localisation beyond the cell, and a real sample's impurities, voids and surfaces are left out.", "known_error": "It narrowly missed our bar on 93 measured amorphous metals with under 40% of Mn, Fe and Co. It was about 10% low on average, and the root-mean-square error of the logarithm was 26% (32% among films), against 53% for one constant. By a split made afterwards, the 71 that are based on transition metals give 21% against 28%, with 83% of clearly different pairs in the right order, where our bar is 85%. All ten that measure over 300 µΩ cm came out at 0.4 to 0.7 of that. Only one of the 93 held nitrogen, and none was a boride or phosphide of an early transition metal.", "at_300_k_microohm_cm": 146.0, "at_other_broadenings_microohm_cm": {"0.05 eV": 149.0, "0.2 eV": 151.0, "0.4 eV": 151.0}, "notes_on_the_results": {"cautions": ["Among the checked alloys that were calculated at 100 to 200 µΩ cm, one constant did as well as this method (22%), so a small difference from another such alloy may not be real."]}}, "density_of_states": {"method": "Our sums over the same levels, in r²SCAN without spin, by our plane-wave PAW DFT code, each broadened by exp(−x²/s²) with s = 0.15 eV, and counting both spins.", "known_error": "It wasn't checked against measurements. A measured Sommerfeld coefficient is larger than the bare one, by the electrons' coupling to vibrations and spins.", "at_the_fermi_level_per_ev_and_atom": 0.63}, "run_times": ["r²SCAN ground state and Kubo–Greenwood sums in our DFT code (101 atoms): 298 s on 16 vCPUs (AMD EPYC)."]}